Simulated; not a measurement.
{"formula": "Ag2HgSnTeS3", "space_group": "Cm", "property": "Bader charges", "method": {"name": "r²SCAN+rVV10, with Bader's analysis of the density", "program": "our DFT code", "known_error": "In our tests on over 100 crystals, our DFT code's and VASP's mean charges of an element differed by 0.01 e in the median, and by about 0.3 e at most, in perchlorates, where our DFT code's match a calculation with all the electrons."}, "notes": ["A Bader charge is not an oxidation state: in a salt it's usually smaller, and in an alloy it also counts how the atoms share the space.", "Our own script averages the atoms' charges, and gives any maximum of the density on a bond between two like atoms of a non-metal or metalloid to those atoms.", "The values leave out spin–orbit coupling.", "The remaining notes are on the crystal's structure and ground state.", "The ground state's two gaps alone don't show whether spin–orbit coupling has inverted the bands.", "r²SCAN+rVV10 puts Cu's and Ag's filled d levels too high, so such a compound's gap is typically 0.6 to 1.1 eV too narrow, and can close."], "values": {"mean_charges_e": {"Ag": 0.37, "Hg": 0.46, "Sn": 1.38, "Te": -0.27, "S": -0.77}, "mean_basin_volumes_Å3": {"Ag": 22.2, "Hg": 26.0, "Sn": 20.5, "Te": 37.5, "S": 26.7}}, "structure": {"cell": {"a": 8.442, "b": 8.134, "c": 7.342, "beta": 124.2}, "sites": [["Ag", "4b", 0, 0.2044, 0], ["Hg", "2a", 0.4563, 0, 0.4686], ["Sn", "2a", 0.9549, 0, 0.4647], ["Te", "2a", 0.3464, 0, 0.7571], ["S", "2a", 0.8304, 0, 0.6904], ["S", "4b", 0.3539, 0.2621, 0.2219]], "relaxed_in": "r²SCAN+rVV10", "starting_structure": "a calculated one from the Open Quantum Materials Database"}, "ground_state": {"method": "r²SCAN+rVV10", "program": "our DFT code", "energy_above_hull_meV_per_atom": 49, "magnetic_order": "none"}, "run_times": {"this_property": ["Our DFT code, r²SCAN+rVV10 single point with Bader charges (8 atoms, 180 k-points): 40 s on 4 vCPUs (AMD EPYC)."]}}